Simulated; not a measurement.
{"formula": "K3CrF6", "space_group": "Fm-3m", "property": "dielectric response", "method": {"name": "r²SCAN+U (U = 1 eV on Cr) finite displacements for the vibrations and the Born charges, by forces and Berry phases, and HSE06 perturbation theory for the electronic permittivity, at 0 K, in its magnetic order", "program": "dft", "known_error": "In our tests of this method on magnetic insulators in which HSE06 gave a value, most of them with a U, the electronic permittivity was typically 5% from the measured one (12 crystals, whose mean errors reached 10%), and the static one typically 7% (15, many measured at room temperature, whose mean errors reached 21%)."}, "notes": ["Perturbation theory here doesn't take r²SCAN with spin, so the electronic permittivity is HSE06's, on the same structure.", "The indices and the reflectance, at normal incidence, hold well below the gap and above the vibrations, and the polarisability is by Clausius and Mossotti's relation.", "Tensors have x along a and y in the plane of a and b, and a Born tensor is that of the atom at its site's listed position, with a row for each direction of the field. An element's sites are numbered in the structure's order.", "The listed frequencies are harmonic, at Γ and transverse, with each degenerate set given once, and a negative one is imaginary. Stability away from Γ wasn't calculated.", "The remaining notes are on the crystal's structure and ground state.", "In our tests on five chlorides and bromides, the gap in r²SCAN with a U was up to 1.5 eV too narrow. We have tested no fluoride, whose gap may be several eV too narrow.", "r²SCAN+U can choose the wrong magnetic order, or give one to a crystal that really has none."], "caution": "Some of these results are doubtful; see the notes after them.", "structure": {"cell": {"a": 8.725}, "sites": [["K", "4a", 0, 0, 0], ["K", "8c", 0.25, 0.25, 0.25], ["Cr", "4b", 0.5, 0.5, 0.5], ["F", "24e", 0.2815, 0, 0]], "relaxed_in": "r²SCAN+U (U = 1 eV on Cr)", "starting_structure": "a calculated one from the Materials Cloud three-dimensional crystals database, as copied in the data set Massive Atomic Diversity"}, "values": {"static_permittivity": null, "electronic_permittivity": 1.99, "ionic_permittivity": null, "refractive_index": 1.41, "principal_refractive_indices": [1.411, 1.411, 1.411], "birefringence": 0.0, "reflectance_below_the_gap": 0.029, "electronic_polarisability_Å3_per_formula_unit": 9.84, "static_permittivity_tensor": null, "electronic_permittivity_tensor": [[1.99, 0, 0], [0, 1.99, 0], [0, 0, 1.99]], "born_charges_e": [{"site": "K1", "mean": 1.24}, {"site": "K2", "mean": 1.18}, {"site": "Cr", "mean": 2.85}, {"site": "F", "mean": -1.08, "tensor": [[-1.72, 0, 0], [0, -0.75, 0], [0, 0, -0.75]]}], "infrared_active_frequencies_cm-1": [38, 190, 310, 546], "permittivity_that_each_adds": null, "other_optical_frequencies_cm-1": [-93, 57, 159, 237, 475, 568], "highest_polar_longitudinal_frequency_cm-1": 615}, "ground_state": {"method": "r²SCAN+U", "program": "dft", "energy_above_hull_meV_per_atom": 28, "magnetic_order": "ferromagnetic", "kind_of_order_is_decided_in_this_method": false}, "notes_on_the_results": {"notes": ["The static permittivity is too unsure to count as a result. A vibration at Γ is imaginary, at 93i cm⁻¹, so in r²SCAN+U the crystal would distort, unless zero-point motion or heat holds it. The ions' response holds only at a minimum. Moving the atoms along the vibration at 93i cm⁻¹ would lower the space group to I4/m, R-3 or C2/m, or further, depending on how its components are combined. As calculated, the static permittivity would be 30.8.", "The lowest optical vibration's kinetic energy is 100% F, and the highest one's 100% F.", "The structure's symmetry forbids piezoelectricity.", "For comparison, the crystal was relaxed again and calculated wholly in PBEsol, with a U of 2.8 eV on Cr. Its volume there is the same. Its gap on the k-mesh is then 3.82 eV. That gives a mean electronic permittivity of 2.15 and no firm static one, with the lowest vibration at 93i cm⁻¹. That relaxation, and any run in PBEsol with phonons or Berry phases, count in this record's times, but not in its values.", "The remaining notes are on the crystal's structure and ground state.", "The crystal lies 28 meV per atom above another structure of this formula, one built by analogy with a form of Na₃CrF₆, in space group P2_1/c.", "The magnetic order is undecided, since the lowest states are too close to rank with confidence."]}, "run_times": {"this_property": ["r²SCAN+U finite-difference Γ-point phonons with their ground state (10 atoms, 4×4×4 k-mesh, spin-polarised): 25 s on 16 vCPUs (AMD EPYC).", "r²SCAN+U single point with Berry-phase polarisation, 7 runs (10 atoms, 4×4×4 k-mesh, spin-polarised): 8 to 16 s each on 4 vCPUs (AMD EPYC), summing to 81 s.", "HSE06 single point (10 atoms, 16 k-points, spin-polarised): 9 s on 16 vCPUs (AMD EPYC).", "HSE06 DFPT permittivity and Born charges with their ground state (10 atoms, 16 k-points, further k-points of its own for the field's response, spin-polarised): 89 s on 16 vCPUs (AMD EPYC).", "PBEsol+U single point, 2 runs (10 atoms, spin-polarised): 6 s (4×4×4 k-mesh) and 9 s (6×6×6 k-mesh) on 4 vCPUs (AMD EPYC).", "PBEsol+U relaxation (10 atoms, 4×4×4 k-mesh, spin-polarised, 4 steps): 9 s on 4 vCPUs (AMD EPYC).", "PBEsol+U single point with band energies, 3 runs (10 atoms, 6×6×6 k-mesh, spin-polarised): from 10 s (bands at 12 k-points) to 15 s (bands at 32 k-points) on 4 vCPUs (AMD EPYC), summing to 36 s.", "PBEsol+U DFPT Γ-point phonons, permittivity and Born charges with their ground state (10 atoms, 4×4×4 k-mesh, further k-points of its own for the field's response, spin-polarised): 24 s on 16 vCPUs (AMD EPYC).", "Together these used 49 vCPU-minutes."]}}